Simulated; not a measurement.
{"formula": "MgHf2", "space_group": "I4/mmm", "property": "relaxed structure and formation energy", "method": {"name": "r²SCAN", "program": "dft", "known_error": "On alloys and other crystals with few anions or none in our tests, it missed measured formation enthalpies by 0.05 eV per atom and volumes by 1.5% on average. Its competing phases and elements may have used any of our builds. Put on one zero, their energies agreed within 0.13 meV per atom in nine of ten, but about one magnetic run in fifty ended in another state."}, "notes": ["A learned potential took the relaxation's first steps, and DFT finished it. No distortion of lower symmetry was looked for, except any that an order of spins or orbitals brings, so the crystal may be unstable against one.", "The values with spin–orbit coupling rest on a further run, with no atom moved. All the others leave it out.", "The hull is built from a list of measured and predicted phases of these elements, in the same method. Most of those were relaxed by a learned potential and then loosely by DFT, which in a few left the potential's cell as it was.", "In our tests the cohesive energies of 22 transition metals missed by 0.4 eV per atom on average, and a compound carries its elements' errors in proportion.", "The states at the Fermi level are averaged over about 0.1 eV.", "The formation energy is relative to hcp Mg and hcp Hf."], "caution": "Some of these results are doubtful; see the notes after them.", "structure": {"cell": {"a": 3.059, "c": 14.535}, "sites": [["Mg", "2a", 0, 0, 0], ["Hf", "4e", 0, 0, 0.3231]], "relaxed_in": "r²SCAN", "before_relaxation": {"source": "a calculated one, made by putting other elements into a structure from the Materials Project or the Crystallography Open Database and relaxing it with the learned potential PET-OMat", "space_group": "I4/mmm", "cell": {"a": 3.079, "c": 14.489}, "sites": [["Mg", "2a", 0, 0, 0], ["Hf", "4e", 0, 0, 0.3225]]}}, "values": {"formation_energy_eV_per_atom": 0.013, "energy_above_hull_meV_per_atom": 18, "cohesive_energy_eV_per_atom": 4.8, "band_gap_eV": 0.0, "states_at_fermi_level_per_eV_per_atom": 0.43, "unenhanced_sommerfeld_coefficient_mJ_per_K2_per_mol_of_atoms": 1.01, "density_g_per_cm3": 9.31, "volume_Å3_per_atom": 22.67, "magnetic_order": "none", "formation_energy_with_spin_orbit_eV_per_atom": 0.016, "band_gap_with_spin_orbit_eV": 0.0, "states_at_fermi_level_with_spin_orbit_per_eV_per_atom": 0.42, "dimensions_of_bonding": 3, "is_polar": false, "nearest_neighbours_Å": {"Hf–Hf": 3.03, "Mg–Mg": 3.06}, "neighbours": {"Mg": "4 Mg at 3.06 Å and 8 Hf at 3.36 Å [cuboctahedron]", "Hf": "8 Hf (4 at 3.03 and 4 at 3.06 Å) and 4 Mg at 3.36 Å [cuboctahedron]"}, "lowest_mixture_of_other_formulas": [{"formula": "MgHf", "space_group": "P4/nmm", "share_of_atoms": 0.667, "formation_energy_eV_per_atom": -0.007, "structure_is_from": "Alexandria"}, {"formula": "Hf", "share_of_atoms": 0.333}], "energy_above_that_mixture_meV_per_atom": 18}, "notes_on_the_results": {"notes": ["Learned potentials relaxed some other structures of this formula and put them higher, and DFT didn't calculate them, so one may still be lower. The nearest is in space group R-3m, and is estimated to lie about 45 meV per atom higher.", "The relaxed crystal is itself among the listed phases, one built by analogy with a form of Hf₂Zn.", "No lower state came from starting with parallel spins."]}, "run_times": {"relaxation_and_ground_state": ["r²SCAN single point, 4 runs (3 atoms): from 5 s (128 k-points, spin-polarised) to 11 s (512 k-points, spin-polarised, light settings) on 4 vCPUs (Intel Xeon), summing to 29 s.", "r²SCAN relaxation, 2 runs (3 atoms): 5 s (576 k-points, 6 steps) and 42 s (3,125 k-points, 5 steps) on 4 vCPUs.", "r²SCAN single point with band energies (3 atoms, 675 k-points, bands at 283 k-points): 10 s on 4 vCPUs (Intel Xeon 6975P-C).", "r²SCAN single point with density of states (3 atoms, 2,304 k-points): 17 s on 4 vCPUs (Intel Xeon Platinum 8488C).", "r²SCAN+SOC single point with density of states (3 atoms, 2,304 k-points): 23 s on 4 vCPUs (AMD EPYC).", "Together these used 8.4 vCPU-minutes."]}}